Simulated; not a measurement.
{"formula": "C18H13Cl2NO2", "space_group": "P-1", "property": "band gap", "method": {"name": "HSE06, without phonons or spin–orbit coupling, but for the values that name the coupling", "program": "dft", "known_error": ""}, "notes": ["Coordinates of k are in the reciprocal axes of the conventional cell."], "values": {"band_gap_eV": 3.6, "gap_type": "indirect", "valence_top_at": "Γ", "conduction_bottom_at": "zone-boundary point k = (0, 0.5, 0)", "least_direct_gap_eV": 3.63, "least_direct_gap_at": "Γ", "band_gap_with_spin_orbit_eV": 3.6}, "structure": {"cell": {"a": 7.898, "b": 10.021, "c": 10.55, "alpha": 109.58, "beta": 102.65, "gamma": 96.1}, "sites": [["C", "2i", 0.0143, 0.2827, 0.4014], ["C", "2i", 0.0523, 0.8782, 0.662], ["C", "2i", 0.1827, 0.4428, 0.3304], ["C", "2i", 0.1899, 0.5962, 0.1823], ["C", "2i", 0.2096, 0.0921, 0.027], ["C", "2i", 0.214, 0.467, 0.2044], ["C", "2i", 0.2397, 0.9671, 0.0499], ["C", "2i", 0.2526, 0.52, 0.9719], ["C", "2i", 0.2627, 0.3604, 0.1037], ["C", "2i", 0.2736, 0.5502, 0.8545], ["C", "2i", 0.2816, 0.3853, 0.9816], ["C", "2i", 0.2989, 0.2273, 0.1259], ["C", "2i", 0.3165, 0.4499, 0.7476], ["C", "2i", 0.3287, 0.2841, 0.8715], ["C", "2i", 0.3409, 0.3163, 0.7568], ["C", "2i", 0.3611, 0.9756, 0.171], ["C", "2i", 0.4199, 0.2353, 0.2482], ["C", "2i", 0.4516, 0.1098, 0.2698], ["H", "2i", 0.0476, 0.0666, 0.2975], ["H", "2i", 0.0839, 0.6583, 0.5599], ["H", "2i", 0.0807, 0.9166, 0.5819], ["H", "2i", 0.1351, 0.3123, 0.4857], ["H", "2i", 0.1116, 0.0859, 0.9345], ["H", "2i", 0.1742, 0.9069, 0.7459], ["H", "2i", 0.1654, 0.8627, 0.9749], ["H", "2i", 0.2545, 0.6544, 0.8507], ["H", "2i", 0.3303, 0.4719, 0.6563], ["H", "2i", 0.3542, 0.1821, 0.8771], ["H", "2i", 0.3811, 0.8774, 0.1885], ["H", "2i", 0.4891, 0.3391, 0.3273], ["H", "2i", 0.4538, 0.8825, 0.6352], ["O", "2i", 0.0531, 0.3289, 0.2921], ["O", "2i", 0.2645, 0.5166, 0.4498], ["N", "2i", 0.2066, 0.6229, 0.0732], ["Cl", "2i", 0.1266, 0.7311, 0.3068], ["Cl", "2i", 0.3859, 0.1889, 0.6159]], "relaxed_in": "r²SCAN+rVV10", "starting_structure": "a measured one from the Crystallography Open Database"}, "ground_state": {"method": "r²SCAN+rVV10", "program": "dft", "energy_above_hull_meV_per_atom": 253, "band_gap_eV": 2.9, "magnetic_order": "none"}, "notes_on_the_results": {"notes": ["Spin–orbit coupling doesn't change the gap in r²SCAN on this structure, and so is taken not to change HSE06's.", "The remaining notes are on the crystal's structure and ground state.", "Its volume ends 8% smaller than in the measured structure from which it began. The calculation leaves out thermal and zero-point expansion."]}, "run_times": {"this_property": ["HSE06 single point with band energies (72 atoms, 12 k-points, bands at 6 k-points): 69 s on 32 vCPUs (Intel Xeon).", "r²SCAN single point, 2 runs (72 atoms): 17 s (18 k-points) and 46 s (60 k-points) on 16 vCPUs (Intel Xeon).", "r²SCAN single point with band energies, 2 runs (72 atoms, 18 k-points): 37 s (bands at 14 k-points) and 43 s (bands at 65 k-points) on 16 vCPUs (Intel Xeon).", "r²SCAN+SOC single point with band energies (72 atoms, 18 k-points, with a search for the band edges over many further k-points): 92 s on 16 vCPUs (Intel Xeon).", "Together these used 99 vCPU-minutes.", "Of these, the runs added for a study of the band edges with spin–orbit coupling (methods run: r²SCAN, r²SCAN+SOC) used 63 vCPU-minutes.", "A calculation may also rest on runs that weren't added for it."]}}